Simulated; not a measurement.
{"formula": "Ba3SnTeS4", "space_group": "Cmcm", "property": "point defect", "of": {"defect": "Sb on Sn's site"}, "method": {"name": "DD-RSH-CAM supercell at one k-point, with the atoms held where r²SCAN+rVV10 left them after a search in PBEsol, and corrected for its size", "program": "VASP 6.6.1, with our DFT code for the band gap and the permittivities, and pydefect 0.10.1 for the correction", "known_error": "Seventeen donors' levels were 0.19 eV from measured ones on average, but the six deeper than 0.1 eV were 0.4 off and the worst 1.7."}, "notes": ["Charges from +1 to −1 were calculated, in a supercell of 54 atoms whose images lie 9.8 Å apart. There, at one mean-value k-point, away from Γ, VASP relaxed eleven defect structures with PBEsol, and then, with r²SCAN+rVV10, the best at each charge that the defect held. A relaxation stops, often at its first step in the second functional, once it is predicted to gain under 4 meV more in the first or 8 meV in the second, and that gain is counted. One that runs out of steps may have up to 50 meV left. The size correction (after Kumagai and Oba) uses a static permittivity of 13 to 27 by axis.", "Only the nearest neighbours are listed, so longer bonds may be left out.", "The remaining notes are on the crystal's structure and ground state.", "The gap in r²SCAN+rVV10 is typically 20 to 30% too narrow, by our tests.", "With spin–orbit coupling a gap in r²SCAN+rVV10 is usually too narrow, so it needn't be nearer the real one than the gap without."], "caution": "Some of these results are doubtful; see the notes after them.", "values": {"host_band_gap_eV": 3.37, "stable_charges": [1, -1], "further_charges_may_be_stable": true, "transition_levels": [{"charges": "+1/-1", "above_valence_band_eV": 2.05, "below_conduction_band_eV": 1.32}]}, "structure": {"cell": {"a": 6.968, "b": 16.442, "c": 9.795}, "sites": [["Ba", "4c", 0, 0.0498, 0.25], ["Ba", "8f", 0, 0.3456, 0.0164], ["Sn", "4c", 0, 0.8162, 0.25], ["Te", "4c", 0, 0.504, 0.25], ["S", "8f", 0, 0.1068, 0.5475], ["S", "8g", 0.2264, 0.2313, 0.25]], "relaxed_in": "r²SCAN+rVV10", "starting_structure": "a calculated one from the Open Quantum Materials Database"}, "ground_state": {"method": "r²SCAN+rVV10", "program": "our DFT code", "energy_above_hull_meV_per_atom": 10, "magnetic_order": "none"}, "notes_on_the_results": {"notes": ["VASP then ran DD-RSH-CAM on three of the defect's structures and on the perfect cell, with the atoms held. Those are the states that were stable in r²SCAN or might become so, and the hybrid hasn't tested any other charge. The valence-band top is the perfect cell's highest level, moved by r²SCAN's step from its k-point to the true top, and the gap of 3.4 eV is DD-RSH-CAM's by our DFT code. These values leave out spin–orbit coupling, which narrows the ground state's gap by 0.13 eV. DD-RSH-CAM's share of exact exchange falls from 100% at short range to 19% at long range, which is the inverse of the crystal's electronic permittivity, and is half way between at 0.4 Å.", "As the Fermi level rises through the gap, the defect's charge goes from +1 to −1. (+1/−1) lies 2.05 eV above the valence-band top and 1.32 eV below the conduction-band bottom. It takes more than one electron at once, but there the charge 0 lies 0.07 eV higher, so near that a negative U isn't shown.", "Counting from the valence-band top, the study from r²SCAN+rVV10's energies, in HSE06's gap of 2.8 eV, has (+1/−1) at 1.55 eV. That puts (+1/−1) 1.21 eV below HSE06's conduction-band bottom.", "At a charge of +1, it has 4 S at 2.32 Å, where Sn had 4 S at 2.36 Å. At a charge of −1, it has 4 S at 2.48 to 2.59 Å, where Sn had 4 S at 2.36 Å, and lies 0.5 Å off the site, and one S atom has moved 0.9 Å off its site.", "At a charge of −1, DD-RSH-CAM leaves a force of 0.7 eV/Å, net of any in the perfect cell, on an atom, so that state might gain up to some tenths of an eV by relaxing."]}, "run_times": {"this_property": ["Our DFT code, r²SCAN DFPT permittivity and Born charges with their ground state (18 atoms, 36 k-points, further k-points of its own for the field's response): 70 s on 16 vCPUs (AMD EPYC).", "Our DFT code, RPA@r²SCAN dielectric matrix at one q-point with its ground state (18 atoms, 3 k-points, 2,340 empty bands, 100 eV screening cutoff): 73 s on 16 vCPUs (AMD EPYC).", "Our DFT code, DD-RSH-CAM single point (18 atoms, 32 k-points): 2.5 min on 32 vCPUs (Intel Xeon).", "Our DFT code, r²SCAN single point, 2 runs (18 atoms): 21 s (72 k-points) and 22 s (24 k-points) on 4 vCPUs (AMD EPYC).", "Our DFT code, r²SCAN single point with band energies (18 atoms, 24 k-points, bands at 49 k-points): 18 s on 16 vCPUs (AMD EPYC).", "Our DFT code, r²SCAN single point with band energies (18 atoms, 24 k-points, bands at 8 k-points): 21 s on 4 vCPUs (AMD EPYC).", "Our DFT code, HSE06 single point (18 atoms, 32 k-points): 1.9 min on 32 vCPUs (Intel Xeon).", "Our DFT code, r²SCAN single point with band energies (18 atoms, 45 k-points, bands at 4 k-points): 22 s on 4 vCPUs (Intel Xeon).", "Our DFT code, r²SCAN DFPT Γ-point phonons, permittivity and Born charges with their ground state (18 atoms, 36 k-points, further k-points of its own for the field's response): 56 s on 16 vCPUs (AMD EPYC).", "Our DFT code, r²SCAN DFPT Γ-point phonons with their ground state (18 atoms, 120 k-points): 73 s on 16 vCPUs (AMD EPYC).", "pydefect, finite-size charge corrections, 12 runs: 3 s each on 4 vCPUs, summing to 36 s.", "Its runs, timed or not, include those on the perfect crystal, and the semilocal search for the defect's structures."]}}